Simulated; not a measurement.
{"formula": "YBO3", "space_group": "Cmcm", "property": "effective masses", "method": {"name": "r²SCAN without spin–orbit coupling or phonons, as the bare bands' conductivity masses, averaged over each edge's carriers at 300 K", "program": "The DFT code and BoltzTraP2 26.3.1", "known_error": "In our tests against HSE06 with spin–orbit coupling, r²SCAN's mean masses were 8% off for the electrons of 12 semiconductors and 13% off for the holes of nine, which were mostly too light."}, "notes": ["A carrier's mass is the harmonic mean over directions.", "The distance to the next band is the least at one k-point, among the states within 0.1 eV of the edge.", "Coordinates of k are in the reciprocal axes of the conventional cell.", "The remaining notes are on the crystal's structure and ground state.", "A crystal with this formula and space group has been made, but this one began from another, predicted structure, and needn't have the same arrangement of atoms.", "The gap in r²SCAN is typically 20 to 30% too narrow, by our tests."], "caution": "The crystal's structure or ground state is in some doubt; see the notes after the results.", "structure": {"cell": {"a": 3.564, "b": 8.359, "c": 8.218}, "sites": [["Y", "4a", 0, 0, 0], ["B", "4c", 0, 0.2808, 0.25], ["O", "4c", 0, 0.1178, 0.25], ["O", "8f", 0, 0.3621, 0.1034]], "relaxed_in": "r²SCAN", "starting_structure": "a calculated one from the Materials Project"}, "values": {"electron_mass_mₑ": 0.81, "electron_masses_by_direction_mₑ": {"along a": 0.48, "along c": 0.9, "along b": 2.0}, "electron_density_of_states_mass_mₑ": 0.98, "effective_density_of_conduction_states_at_300_K_per_cm3": 2.5e+19, "conduction_bottom_at": "Γ", "distance_to_the_next_conduction_band_eV": 0.88, "hole_mass_mₑ": 2.9, "hole_masses_by_direction_mₑ": {"along c": 1.4, "along b": 4.3, "along a": 12}, "hole_density_of_states_mass_mₑ": 5.7, "effective_density_of_valence_states_at_300_K_per_cm3": 3.4e+20, "valence_top_at": "near k = (0.18, 1, 0)", "distance_to_the_next_valence_band_eV": 0.15}, "ground_state": {"method": "r²SCAN", "program": "dft", "energy_above_hull_meV_per_atom": 64, "magnetic_order": "none"}, "notes_on_the_results": {"notes": ["The remaining notes are on the crystal's structure and ground state.", "The crystal lies 64 meV per atom above another structure of this formula, one from the Materials Project in space group Cmcm too but with its atoms arranged differently."]}, "run_times": {"this_property": ["r²SCAN single point with band energies, 3 runs (10 atoms, 80 k-points): from 7 s (bands at 1 k-point) to 16 s (bands at 88 k-points) on 4 vCPUs (Intel Xeon), summing to 34 s.", "r²SCAN single point with band energies, 4 runs (10 atoms, 80 k-points): from 3 s (bands at 249 k-points) to 12 s (bands at 320 k-points) on 16 vCPUs, summing to 31 s.", "BoltzTraP2, band interpolation and Boltzmann transport (10 atoms, 4 bands, 637 irreducible k-points): 40 s on 4 vCPUs (AMD EPYC).", "Together these used 13 vCPU-minutes."]}}